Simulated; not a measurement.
{"film": "amorphous In–Zn oxide (In:Zn = 1:3)", "defect": "one H in an oxygen vacancy", "method": "Plane-wave PAW DFT in VASP 6.6.1, with the potentials In_d, Ga_d_GW, Zn, O and H, at 450 eV, in a periodic amorphous cell of about 72 metal atoms, made self-consistent at the one k-point (¼, ¼, ¼). Each run begins with a rough one in PBEsol, which in a charged cell gives a BRMIX warning, as it starts from neutral atoms. Every run is a single point at a structure that r²SCAN relaxed in our DFT code, in a cell that a learned potential had quenched. A defect's structure is a minimum from a search about one site. It needn't be the lowest there, nor its charge the stable one. The cell has one defect for about 100 O, and a uniform background cancels any charge. Its O are matched to the perfect film's by the least movement, which also names any vacant site, and a distance from the defect is from the nearest of that site and its H. r²SCAN and LAK are meta-GGAs, and HSE06 is a screened hybrid. A quadrupole coupling, as NMR sees it, is C_Q = eQV_zz/h, where V_zz is the largest principal value in size of the electric field gradient at the nucleus, with the atoms at rest and no spin. η is that tensor's asymmetry, from 0 to 1, and near 1 the sign of C_Q means little. Q is 2.85783 for ²H, −25.58 for ¹⁷O, 772 for ¹¹⁵In, 107 for ⁷¹Ga and 122 for ⁶⁷Zn, in mb (Pyykkö, Mol. Phys. 116, 1328, 2018), the last good to 8%. The cores are frozen, so their polarisation is left out. The atoms described are any H, any hydroxyl's O, the nearest metal to any H on metal and, where electrons are trapped, the nearby metal or pair of metals whose spheres gain most s electrons in r²SCAN. Beside an H, those must also match the metals that hold the electrons in our DFT code. If that leaves no O or no metal, the most changed one is added, which is that within 4 Å whose 1s level the defect moves most, up or down. In, Ga and Zn count as bonded to O within 2.65, 2.35 and 2.5 Å, and to H within 2.45, 2.2 and 2.25, and H to O within 1.3.", "film's_making": "The film is modelled by 7 cubic, periodic and stoichiometric cells of 153 atoms, with no surface and no hydrogen of their own. A learned potential cooled each from a melt, at 30 K/ps from 1,900 to 700 K, at no pressure. Most compositions were cooled more slowly, but those like this one then tend to crystallise. 3 more of this film's cells were dropped for beginning to crystallise. r²SCAN relaxed the cells to zero pressure, though a cube keeps a shear stress of about 1 GPa, and aged them: it put a vacancy (neutral, and +2) or a proton at each O, or a hydride beside each metal atom, relaxed, undid that and relaxed again, and kept any form that was over 0.04 eV lower with no O–O or metal–metal bond. A wider search can still find lower ones. A sputtered or ALD film isn't made so, and its structure may differ.", "known_errors": "Against PySCF's r²SCAN with all electrons in 11 small molecules, the gradients at In, Ga and Zn were on average 10 to 12% too small with the usual potentials, and 2 to 4% with semicore ones, which free the next s and p shells. With either they were about 4% too small at O, and 3% too large at H. In four cells of amorphous InGaZnO₄, semicore potentials raised In's by 10%, Ga's by 9% and Zn's by 4%. No value here is corrected for that. In five defects' cells with the usual potentials, a cutoff of 600 eV or four k-points moved an element's in r²SCAN by under 1% on average. No larger cell was tried, and no second code has repeated a film.", "lab_check": "Against seven measured couplings of Zn, Ga and O in crystalline oxides and hydroxides, r²SCAN's median miss was 20%, which misses our bar of 15%, LAK's 20% and HSE06's 18%. r²SCAN's were 20 to 26% too small at three Ga, 43% at the one Zn, and up to 17% too large at three O. With semicore potentials, which we tried afterwards, its median miss was 18%. We found none at In or H, or in a film.", "series": "Quadrupole couplings: single H atoms in oxygen vacancies in amorphous In–Zn oxide (In:Zn = 1:3)", "cell": {"name": "cell 3, site 77", "atoms_with_no_defect": "In18 Zn54 O81", "side_Å": 12.39, "film's_density_g/cm³": 6.03}, "charge": "−1", "hydrogen_is": "H on metal", "metals_about_the_vacant_site_in_the_perfect_film": "InZn3", "atoms_within_4_Å_of_the_defect_or_described_below,_by_their_numbers_in_this_cell,_xyz_in_Å": "the vacant site: -0.54 -1.20 -3.25; H 152: 0.00 0.00 0.00; Zn 20: -1.96 -1.35 -3.80; Zn 52: 1.07 -0.78 0.81; Zn 36: -0.72 -0.95 -1.26; O 123: 0.87 -0.16 -2.24; Zn 46: 0.83 0.07 -4.17; In 9: -0.19 -3.29 -3.11; O 141: -1.16 1.74 -1.13; Zn 39: 0.71 1.77 -1.61; O 91: -0.31 -0.83 2.40; O 77: -2.60 -0.64 -0.46; Zn 35: -1.62 2.12 0.82; O 78: 2.29 0.55 1.52; Zn 49: 0.65 0.90 2.69; O 88: -2.29 -0.49 -5.52; O 150: -0.73 -2.89 -0.83; In 2: -2.47 -0.93 1.74; O 130: 0.74 -0.45 -6.05; O 132: 1.73 -3.09 -2.05; O 146: -0.19 2.53 2.04; O 81: -3.80 -1.34 -3.11; O 87: 1.91 2.65 -0.25; O 106: 1.96 -2.41 1.22; O 136: -2.14 -4.13 -3.83; O 89: -0.11 1.83 -4.78; In 4: 2.81 -1.37 -2.30; Zn 22: 1.03 -3.33 -0.18; Zn 23: -0.98 -1.23 5.67; O 108: 1.23 -3.82 -4.80; O 118: -2.69 1.12 2.12; In 0: 3.39 1.24 -0.15; O 138: 2.89 -0.10 -4.01; In 16: -3.22 1.19 -1.39; In 7: -2.10 1.56 -5.35; Zn 62: 0.78 -2.46 2.92; Zn 42: -3.82 -1.95 -1.27; O 100: -3.35 1.51 -3.49; Zn 21: 0.84 3.79 0.91", "about_this_form": ["A wider search in r²SCAN has since found a lower form at this site and charge.", "In r²SCAN this form's highest filled level lies over the conduction edge or within 0.3 eV of it, so in a larger cell the band may take its electrons.", "Its H is bonded as at charge +1, and metals nearby trap the two further electrons. Except in Ga-rich films with no In, such forms nearly always lie over their site's form at +1 in HSE06, even with the Fermi level at the conduction edge."], "nuclei": [{"nucleus": "²H of atom 152", "is": "an H on metal", "neighbours_(and_how_many_O_each_metal_has)": "Zn at 1.55 Å (3 O), Zn at 1.74 Å (3 O); nearest O at 2.37 and 2.41 Å", "C_Q_MHz": {"r²SCAN": 0.066, "LAK": 0.068, "HSE06": 0.066}, "η": {"r²SCAN": 0.47, "LAK": 0.47, "HSE06": 0.5}}, {"nucleus": "¹⁷O of atom 141", "is": "the most changed O within 4 Å", "neighbours_(and_how_many_O_each_metal_has)": "Zn at 1.93 Å (4 O), Zn at 2.03 Å (4 O), Zn at 2.11 Å (4 O), In at 2.15 Å (5 O)", "from_the_defect_Å": 2.37, "in_the_perfect_film": "Zn at 1.92 Å (4 O), Zn at 2.04 Å (4 O), Zn at 2.06 Å (5 O), In at 2.20 Å (5 O)", "moved_from_there_Å": 0.53, "in_the_perfect_film_in_r²SCAN": {"C_Q_MHz": 2.04, "η": 0.78}, "C_Q_MHz": {"r²SCAN": 2.75, "LAK": 2.72, "HSE06": -2.82}, "η": {"r²SCAN": 0.95, "LAK": 0.86, "HSE06": 0.98}}, {"nucleus": "⁶⁷Zn of atom 52", "is": "the nearest metal to an H on metal", "neighbours": "O at 1.90, 1.93 and 2.11 Å; H at 1.55 Å; nearest metal Zn at 2.55 Å", "from_the_defect_Å": 1.55, "in_the_perfect_film": "O at 1.92, 1.93, 1.95 and 1.99 Å; nearest metal Zn at 2.63 Å", "moved_from_there_Å": 0.2, "in_the_perfect_film_in_r²SCAN": {"C_Q_MHz": -14.8, "η": 0.79}, "C_Q_MHz": {"r²SCAN": -27.9, "LAK": -28.4, "HSE06": -29.5}, "η": {"r²SCAN": 0.89, "LAK": 0.9, "HSE06": 0.85}}, {"nucleus": "⁶⁷Zn of atom 20", "is": "a metal with a share of the trapped electrons", "neighbours": "O at 1.95 and 1.96 Å; nearest metal In at 2.72 Å", "from_the_defect_Å": 1.53, "in_the_perfect_film": "O at 1.87, 1.91 and 1.91 Å; nearest metal Zn at 2.97 Å", "moved_from_there_Å": 0.48, "s_electrons_gained_in_r²SCAN": 0.09, "in_the_perfect_film_in_r²SCAN": {"C_Q_MHz": 51.0, "η": 0.2}, "C_Q_MHz": {"r²SCAN": 41.2, "LAK": 42.4, "HSE06": 42.3}, "η": {"r²SCAN": 0.21, "LAK": 0.26, "HSE06": 0.26}}, {"nucleus": "¹¹⁵In of atom 9", "is": "a metal with a share of the trapped electrons", "neighbours": "O at 2.20, 2.25, 2.26, 2.27 and 2.38 Å; nearest metal Zn at 2.72 Å", "from_the_defect_Å": 2.13, "in_the_perfect_film": "O at 2.13, 2.16, 2.22, 2.24, 2.29 and 2.32 Å; nearest metal Zn at 3.01 Å", "moved_from_there_Å": 0.16, "s_electrons_gained_in_r²SCAN": 0.08, "in_the_perfect_film_in_r²SCAN": {"C_Q_MHz": -165, "η": 0.77}, "C_Q_MHz": {"r²SCAN": 165, "LAK": 169, "HSE06": 176}, "η": {"r²SCAN": 0.93, "LAK": 0.97, "HSE06": 0.94}}], "other_atoms_within_4_Å": {"columns": "the atom (and its neighbours), its distance from the defect in Å, C_Q in MHz in the perfect film in r²SCAN, the same here in r²SCAN, LAK and HSE06, and η here in r²SCAN", "rows": ["Zn 36 (3 O and 1 H, was 5 O) 1.74 15.1 -15.5 -15.7 -16.0 0.88", "O 123 (InZn3, was In2Zn2) 2.03 -2.46 -0.79 -0.81 -0.91 0.86", "Zn 46 (4 O) 2.08 16.3 -29.6 -30.1 -30.9 0.91", "Zn 39 (4 O) 2.50 -25.1 19.7 20.2 20.0 0.91", "O 91 (InZn3) 2.55 -1.65 3.07 2.95 3.19 0.57", "O 77 (In2Zn2) 2.71 1.97 -1.53 -1.47 -1.73 0.19", "Zn 35 (4 O) 2.79 25.1 30.4 31.1 30.7 0.41", "O 78 (In2Zn2) 2.80 3.53 4.08 3.79 4.29 0.48", "Zn 49 (4 O) 2.90 14.0 17.1 17.5 17.6 0.67", "O 88 (InZn2, was InZn3) 2.95 2.12 -2.97 -2.86 -3.14 0.82", "O 150 (InZn3) 2.96 -2.51 -2.70 -2.51 -2.71 0.11", "In 2 (6 O) 3.16 -296 -339 -337 -359 0.42", "O 130 (In2Zn2) 3.17 -2.76 2.27 -2.14 2.29 0.95", "O 132 (In2Zn2) 3.19 2.94 2.91 2.77 3.04 0.81", "O 146 (Zn4) 3.26 1.26 -1.80 -1.76 -1.83 0.77", "O 81 (Zn4) 3.26 1.89 1.76 1.68 1.77 0.40", "O 87 (InZn3) 3.27 -2.19 2.97 2.87 3.02 0.89", "O 106 (InZn3) 3.33 2.25 2.85 2.71 2.96 0.92", "O 136 (In2Zn2) 3.39 -2.71 -2.22 -2.20 -2.22 0.82", "O 89 (In2Zn2) 3.42 1.55 1.56 1.57 -1.58 0.85", "In 4 (5 O) 3.49 119 -162 -161 -171 0.52", "Zn 22 (4 O) 3.49 21.7 20.3 20.7 20.9 0.50", "Zn 23 (4 O) 3.50 27.9 27.6 28.3 28.0 0.55", "O 108 (InZn3) 3.52 -1.67 -1.26 -1.16 -1.38 0.13", "O 118 (InZn3) 3.60 1.53 2.23 2.12 2.33 0.34", "In 0 (5 O, was 6 O) 3.61 283 285 284 302 0.41", "O 138 (In2Zn2) 3.68 3.19 -1.94 -1.82 -2.13 0.92", "In 16 (5 O) 3.70 -107 -162 -161 -173 0.88", "In 7 (5 O) 3.80 -196 228 227 241 0.89", "Zn 62 (4 O) 3.90 20.3 -19.0 -19.3 -19.7 0.90", "Zn 42 (4 O) 3.90 21.4 20.5 20.9 20.7 0.41", "O 100 (In2Zn2) 3.92 -2.34 2.54 2.40 -2.76 0.97", "Zn 21 (4 O) 3.99 13.8 12.1 12.3 -12.6 0.98"]}, "run_times": ["r²SCAN ground state, with core levels and field gradients, in VASP, 2 runs (153 atoms): 362 to 506 s each on 16 vCPUs (AMD EPYC).", "LAK ground state, with core levels and field gradients, in VASP (153 atoms): 503 s on 16 vCPUs (Intel Xeon).", "HSE06 ground state, with core levels and field gradients, in VASP (153 atoms): 2,195 s on 16 vCPUs (Intel Xeon)."]}